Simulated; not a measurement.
{"formula": "KScIn2Cl6", "space_group": "R-3", "property": "effective masses", "method": {"name": "r²SCAN+rVV10 without spin–orbit coupling or phonons, as the bare bands' conductivity masses, averaged over each edge's carriers at 300 K", "program": "The DFT code and BoltzTraP2 26.3.1"}, "notes": ["A carrier's mass is the harmonic mean over directions.", "The distance to the next band is the least at one k-point, among the states within 0.1 eV of the edge.", "Coordinates of k are in the reciprocal axes of the conventional cell.", "The remaining notes are on the crystal's structure and ground state.", "The gap of a halide in r²SCAN+rVV10 is typically 25 to 35% too narrow, by our tests."], "caution": "Some of these results are doubtful; see the notes after them.", "values": {"electron_mass_mₑ": 4.4, "electron_masses_by_direction_mₑ": {"in the ab plane": 5.4, "along c": 3.2}, "electron_density_of_states_mass_mₑ": 8.1, "effective_density_of_conduction_states_at_300_K_per_cm3": 5.8e+20, "conduction_bottom_at": "Γ", "distance_to_the_next_conduction_band_eV": 0.0, "hole_mass_mₑ": 3.4, "hole_masses_by_direction_mₑ": {"in the ab plane": 4.1, "along c": 2.5}, "hole_density_of_states_mass_mₑ": 4.3, "effective_density_of_valence_states_at_300_K_per_cm3": 2.3e+20, "valence_top_at": "zone-boundary point k = (0, 0, 1.5)", "distance_to_the_next_valence_band_eV": 0.03}, "structure": {"cell": {"a": 7.92, "c": 16.117}, "sites": [["K", "3a", 0, 0, 0], ["Sc", "3b", 0, 0, 0.5], ["In", "6c", 0, 0, 0.2641], ["Cl", "18f", 0.0423, 0.2711, 0.5913]], "relaxed_in": "r²SCAN+rVV10", "starting_structure": "a calculated one from the Alexandria database"}, "ground_state": {"method": "r²SCAN+rVV10", "program": "dft", "energy_above_hull_meV_per_atom": 16, "magnetic_order": "none"}, "notes_on_the_results": {"notes": ["Two bands meet at the conduction bottom, to within 5 meV.", "HSE06 puts the conduction bottom at zone-boundary point k = (0, 0, 1.5), so the electrons' masses may differ from these.", "The remaining notes are on the crystal's structure and ground state.", "The crystal's relaxation moved far from the starting structure.", "The crystal's relaxation began in space group R3 with 10 atoms in the primitive cell, and ended within 0.03 Å of the higher symmetry of space group R-3."], "on_the_method": {"known_error": "We have no test on bands as narrow as its electrons' and holes', whose masses depend strongly on the functional, and whose real carriers often hop as small polarons."}}, "run_times": {"this_property": ["r²SCAN+rVV10 single point with band energies (10 atoms, 50 k-points, bands at 30 k-points): 9 s on 4 vCPUs (AMD EPYC).", "r²SCAN+rVV10 single point with band energies, 4 runs (10 atoms, 50 k-points): from 14 s (bands at 320 k-points) to 31 s (bands at 269 k-points) on 16 vCPUs, summing to 85 s.", "BoltzTraP2, band interpolation and Boltzmann transport (10 atoms, 5 bands, 491 irreducible k-points): 6 s on 4 vCPUs (Intel Xeon).", "Together these used 24 vCPU-minutes."]}}